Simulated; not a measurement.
{"formula": "SrLa5P6", "space_group": "C2/m", "property": "orbital make-up of the electronic states", "method": {"name": "r²SCAN+rVV10, with Löwdin's projections of the states", "program": "our DFT code", "known_error": "In our tests on 61 crystals, our DFT code and VASP agreed within 0.05 eV on a centre and 1 point on a share nine times in ten, but another choice of orbitals often changes a share by 10 to 60% of itself, and typically moves a centre by 0.1 eV, or by 0.3 for an early metal's d and 0.7 for a metal's p."}, "notes": ["Our DFT code projects the states on free atoms' orbitals, made orthogonal by Löwdin's method, and our own script averages over energy, so counts and shares are approximate.", "A shell's centre is the mean energy of the middle 80% of its filled states, over all its element's atoms, and its marks are the means around their 10% and 90% points. Its count includes its share of the bonds, so a formally empty shell has one too.", "Energies are from the Fermi level, and states are counted down to −12 eV, or −17 for La 5d and P 3p. A shell may have gaps between its marks, so its centre is a mean and needn't be a level. Weight in a distant band can pull a mark far out, and the centre too.", "Densities of states are of both spins, and are converged to about 5%, except beside narrow peaks and in dips. Those at the Fermi level are averaged over about 0.1 eV, so beside a steep edge they take in its tail.", "The rest of the states lies in shells that aren't named, such as most elements' outer s, or in no orbital, as between the atoms. Most metals' empty p shells aren't projected on, so their neighbours' counts and shares take in part of that weight.", "The empty d shell of Sr is projected on for the shares, and not for the counts.", "The d shells of Sr and La are wide enough to take in part of the neighbours' states, so their weight in the filled states and at the Fermi level can be too high.", "The f shell of La is empty in the free atom, so its count is mixed in from other states, and its weight in the filled states and at the Fermi level depends much on the projection."], "values": {"filled_shells": {"La 5d": {"electrons_per_atom": 1.9, "centre_eV": null, "lower_mark_eV": null, "upper_mark_eV": -0.5}, "La 4f": {"electrons_per_atom": 0.2, "centre_eV": -0.73, "lower_mark_eV": -4.1, "upper_mark_eV": -0.1}, "P 3p": {"electrons_per_atom": 4.0, "centre_eV": -1.06, "lower_mark_eV": -2.5, "upper_mark_eV": -0.3}}, "states_at_the_fermi_level_per_eV_per_atom": 0.62, "mean_states_per_eV_per_atom_in_ranges_from_the_fermi_level": {"−1.5 to 0 eV": 1.45, "−0.3 to 0 eV": 0.93, "0 to 0.3 eV": 0.27, "0 to 1.5 eV": 0.11}, "shares_at_the_fermi_level_percent": {"P 3p": 75, "La 5d": 10, "La 4f": 8, "Sr 4d": 3, "the rest": 3}, "states_at_the_fermi_level_per_eV_per_atom_of_its_element": {"Sr 4d": 0.22, "La 5d": 0.15, "La 4f": 0.12, "P 3p": 0.93}}, "structure": {"cell": {"a": 7.433, "b": 12.881, "c": 7.424, "beta": 109.5}, "sites": [["Sr", "2a", 0, 0, 0], ["La", "2d", 0, 0.5, 0.5], ["La", "4g", 0, 0.333, 0], ["La", "4h", 0, 0.1652, 0.5], ["P", "4i", 0.2572, 0, 0.7456], ["P", "8j", 0.2441, 0.3289, 0.7461]], "relaxed_in": "r²SCAN+rVV10", "starting_structure": "a calculated one from the Alexandria database"}, "ground_state": {"method": "r²SCAN+rVV10", "program": "our DFT code", "energy_above_hull_meV_per_atom": 59, "magnetic_order": "none"}, "notes_on_the_results": {"notes": ["Part of La 5d lies far down, among the s bands, which pull its lower mark down to −8.4 eV, and can pull its centre too, which comes out at −1.91 eV, so neither is given as a value.", "Within 1.5 eV of the Fermi level the density of states, per eV and atom and averaged over about 0.1 eV, is highest (2.30) at −0.85 eV. It stays above half of that from −1.38 to −0.48 eV. Unaveraged, it is under 0.002, as in a gap or a very light band, from about +0.40 to +0.75 eV."]}, "run_times": {"this_property": ["Our DFT code, r²SCAN+rVV10 single point with density of states, 2 runs (12 atoms, 180 k-points, 1,210-point k-mesh for the density of states): 53 to 63 s each on 16 vCPUs (AMD EPYC).", "Of these, the runs added for the analysis of the shells (methods run: r²SCAN+rVV10) used 17 vCPU-minutes.", "Of these, the runs added for the analysis of the Fermi level (methods run: r²SCAN+rVV10) used 14 vCPU-minutes.", "A calculation may also rest on runs that weren't added for it."]}}